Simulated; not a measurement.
{"formula": "PbSnVCl6", "space_group": "P-31c", "property": "electric field gradients and quadrupole couplings", "method": {"name": "r²SCAN+U+rVV10 (U = 1 eV on V)", "program": "dft", "known_error": "In our tests on 74 crystals, none a known magnet or with a U, 83 quadrupole couplings lay typically 10% from the measured ones, but small ones can be far off, and in four salts with nearly degenerate d orbitals Fe's Mössbauer splittings were mostly 1.6 to 3 times too large."}, "notes": ["The gradients are for atoms at rest. Vzz is the tensor's principal value of largest size. A coupling is the size of eQVzz/h, for the isotope's tabulated quadrupole moment Q (Stone, IAEA, INDC(NDS)-0833, 2021).", "Spin–orbit coupling is left out, which can move the gradients at and beside Pb and Sn. In our tests it moved some heavy elements' by next to nothing, and Bi's in Bi₂Se₃ by over half.", "We haven't compared a gradient at Pb with measurement, so the known error doesn't cover it.", "The gradients are those of the magnetic state, whose order, uneven filling of the orbitals or slight distortion can give a site a gradient or an asymmetry that the structure's symmetry forbids. Where it makes a site's atoms differ, the largest is given. An NQR line leaves out the hyperfine field of that order, which would split it.", "The remaining notes are on the crystal's structure and ground state.", "In our tests on five chlorides and bromides, the gap in r²SCAN with a U was up to 1.5 eV too narrow.", "With spin–orbit coupling a gap in r²SCAN+U+rVV10 is usually too narrow, so it needn't be nearer the real one than the gap without.", "r²SCAN+U+rVV10 can choose the wrong magnetic order, or give one to a crystal that really has none."], "caution": "The crystal's structure or ground state is in some doubt; see the notes after the results.", "structure": {"cell": {"a": 6.903, "c": 11.846}, "sites": [["Pb", "2c", "1/3", "2/3", 0.25], ["Sn", "2b", 0, 0, 0], ["V", "2d", "2/3", "1/3", 0.25], ["Cl", "12i", 0.0412, 0.3696, 0.6262]], "relaxed_in": "r²SCAN+U+rVV10 (U = 1 eV on V)", "starting_structure": "a calculated one from the Alexandria database"}, "values": {"sites": {"Pb": {"Vzz_1e21_V_per_m2": 8.44, "asymmetry": 0.0}, "Sn": {"Vzz_1e21_V_per_m2": 1.06, "asymmetry": 0.0}, "V": {"Vzz_1e21_V_per_m2": 0.019, "asymmetry": 0.0, "isotope": "51V", "quadrupole_coupling_size_MHz": 0.023, "highest_NQR_line_MHz": 0.005}, "Cl": {"Vzz_1e21_V_per_m2": -8.41, "asymmetry": 0.74, "Vzz_axis": "at 80° to its shortest bond (to V)", "isotope": "35Cl", "quadrupole_coupling_size_MHz": 16.6, "highest_NQR_line_MHz": 9.02}}}, "ground_state": {"method": "r²SCAN+U+rVV10", "program": "dft", "energy_above_hull_meV_per_atom": 72, "magnetic_order": "ferromagnetic", "kind_of_order_is_decided_in_this_method": false}, "notes_on_the_results": {"notes": ["By Löwdin's projections, Cl's p orbital along the axis of Vzz holds 1.94 electrons, and the two across it 1.78 each on average. These counts move charge from anions to cations, so they compare only between sites with like neighbours, and to about 0.03 electron. In our tests an imbalance of under 0.2 electron followed the gradient poorly.", "The remaining notes are on the crystal's structure and ground state.", "The magnetic order is undecided, since the lowest states are too close to rank with confidence.", "The gap depends on the order: in r²SCAN+U+rVV10 and on the same k-points, another state, with opposed spins and no net moment, has a gap that is 0.12 eV wider."]}, "run_times": {"this_property": ["r²SCAN+U+rVV10 single point with electric field gradients (18 atoms, 96 k-points, spin-polarised): 26 s on 16 vCPUs (Intel Xeon).", "r²SCAN+U+rVV10 single point (18 atoms, 96 k-points, spin-polarised): 69 s on 16 vCPUs (Intel Xeon).", "Together these used 25 vCPU-minutes."]}}